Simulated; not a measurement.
{"formula": "Ge2P2S6", "space_group": "Pc", "property": "point defect", "of": {"defect": "P vacancy", "site": ["P", "2a", 0.8321, 0.1365, 0.2346]}, "method": {"name": "HSE06 supercell at one k-point, with the atoms held where r²SCAN+rVV10 left them after a search in PBEsol, and corrected for its size", "program": "VASP 6.6.1, with our DFT code for the band gap and the permittivities, and pydefect 0.10.1 for the correction"}, "notes": ["Charges from +3 to −3 were calculated, in a supercell of 60 atoms whose images lie 9.8 Å apart. There, at one mean-value k-point, away from Γ, VASP relaxed 23 defect structures with PBEsol, and then, with r²SCAN+rVV10, the best at each charge that the defect held. A relaxation stops, often at its first step in the second functional, once it is predicted to gain under 4 meV more in the first or 8 meV in the second, and that gain is counted. One that runs out of steps may have up to 50 meV left. The size correction (after Kumagai and Oba) uses a static permittivity of 9 to 21 by axis. Of two sites it is on the one that is lowest at a charge of +1, by 0.21 eV in PBEsol. Its other charges were started only there, and on another site its levels may differ.", "The remaining notes are on the crystal's structure and ground state.", "The gap in r²SCAN+rVV10 is typically 20 to 30% too narrow, by our tests."], "caution": "Some of these results are doubtful; see the notes after them.", "structure": {"cell": {"a": 6.398, "b": 7.442, "c": 11.456, "beta": 123.29}, "sites": [["Ge", "2a", 0, 0.0947, 0], ["Ge", "2a", 0.4294, 0.3554, 0.4645], ["P", "2a", 0.8321, 0.1365, 0.2346], ["P", "2a", 0.8292, 0.3556, 0.3659], ["S", "2a", 0.0524, 0.4567, 0.8591], ["S", "2a", 0.2018, 0.0715, 0.3388], ["S", "2a", 0.4757, 0.4519, 0.276], ["S", "2a", 0.649, 0.0689, 0.7574], ["S", "2a", 0.6759, 0.2262, 0.0384], ["S", "2a", 0.9667, 0.2328, 0.5529]], "relaxed_in": "r²SCAN+rVV10", "starting_structure": "a guess, made by putting other elements into another crystal's structure, and relaxing or resizing it with learned potentials"}, "values": {"host_band_gap_eV": 2.89, "stable_charges": [3, 1, -1, -3], "further_charges_may_be_stable": true, "transition_levels": [{"charges": "+3/+1", "above_valence_band_eV": 0.4, "below_conduction_band_eV": 2.49}, {"charges": "+1/-1", "above_valence_band_eV": 1.18, "below_conduction_band_eV": 1.71}, {"charges": "-1/-3", "above_valence_band_eV": 1.83, "below_conduction_band_eV": 1.06}]}, "ground_state": {"method": "r²SCAN+rVV10", "program": "our DFT code", "energy_above_hull_meV_per_atom": 19, "magnetic_order": "none"}, "notes_on_the_results": {"notes": ["VASP then ran HSE06 on eight of the defect's structures and on the perfect cell, with the atoms held. Those are the states that were stable in r²SCAN or might become so, and the hybrid hasn't tested any other charge. The valence-band top is the perfect cell's highest level, moved by r²SCAN's step from its k-point to the true top, and the gap of 2.9 eV is HSE06's by our DFT code.", "As the Fermi level rises through the gap, the defect's charge seems to go from +3 to +1, then −1, then −3. (+3/+1) lies 0.40 eV above the valence-band top and 2.49 eV below the conduction-band bottom. It takes more than one electron at once (negative U), and there the charge +2 lies 0.55 eV higher. (+1/−1) lies 1.18 eV above the valence-band top and 1.71 eV below the conduction-band bottom. It takes more than one electron at once (negative U), and there the charge 0 lies 0.41 eV higher. (−1/−3) lies 1.83 eV above the valence-band top and 1.06 eV below the conduction-band bottom. It takes more than one electron at once (negative U), and there the charge −2 lies 0.73 eV higher.", "Counting from the valence-band top, the study from r²SCAN+rVV10's energies, in the same gap, has (+3/+1) at 0.28 eV; (+1/−1) at 1.04 eV; (−1/−3) at 1.70 eV.", "At a charge of +1, one S atom nearby moves 1.9 Å, into the empty site, and then has 2 S at 2.04 Å and 1 P at 2.29 Å. At a charge of −1, one S atom nearby moves 1.5 Å towards the site, and then has 1 S at 2.03 Å and 1 P at 2.21 Å, while one other S atom moves 0.9 Å, and 5 atoms have between them formed 1 S–S bond of 2.03 Å, 1 P–S bond of 2.21 Å and 1 Ge–S bond of 2.37 Å. At a charge of +3, one S atom nearby moves 2.3 Å, and then has 1 S at 2.09 Å and 1 Ge at 2.20 Å, while one other S atom moves 1.6 Å towards the site, and 8 atoms have between them formed 2 S–S bonds of 2.06 to 2.09 Å, 1 P–S bond of 2.17 Å, 1 Ge–S bond of 2.52 Å and 1 Ge–P bond of 2.69 Å. At a charge of −3, one Ge atom nearby moves 1.1 Å towards the site, and then has 3 S at 2.35 to 2.71 Å, while 2 other Ge atoms move 0.8 to 0.9 Å towards the site, and 7 atoms have between them formed 1 P–S bond of 2.07 Å and 3 Ge–S bonds of 2.30 to 2.61 Å.", "At a charge of +1 it has in effect become S on P's site beside a vacancy of S. No barrier to that change was calculated, so a plain vacancy may persist, with other levels. Only the nearest neighbours are listed, so longer bonds may be left out.", "The study in r²SCAN has these doubts, which the hybrid hasn't tested. A separate search, for the crystal's doping limits, found this defect lower, with a formation energy at the valence-band top of 9.22 eV at a charge of −4 and 11.34 eV at −5, though perhaps on another site. So a stable charge or a level may be missing or wrong here.", "In the study in r²SCAN, the last hole at a charge of +3 is bound hardly more deeply, if at all, than one that traps itself in the perfect crystal, which gains perhaps 0.23 eV with its self-interaction avoided. So it may belong or pass to the host, and that charge may not be stable. HSE06 often makes so wide a gap too narrow, by a few tenths of an eV or, in the widest, by over 2 eV, so levels may lie further from one edge or both than is given, and one just inside the true gap may be missed."], "on_the_method": {"known_error": "This sort of defect wasn't checked systematically, but donors' levels deeper than 0.1 eV were 0.3 eV from measured ones on average, and anion vacancies' 0.5 eV."}}, "run_times": {"this_property": ["Our DFT code, r²SCAN single point (20 atoms, 24 k-points): 17 s on 4 vCPUs (AMD EPYC).", "Our DFT code, r²SCAN single point (20 atoms, 90 k-points): 13 s on 16 vCPUs (AMD EPYC).", "Our DFT code, r²SCAN single point with band energies, 2 runs (20 atoms, 24 k-points): 14 s (bands at 33 k-points) and 28 s (bands at 75 k-points) on 16 vCPUs (AMD EPYC).", "Our DFT code, r²SCAN single point with band energies (20 atoms, 24 k-points, bands at 9 k-points): 22 s on 4 vCPUs (AMD EPYC).", "Our DFT code, HSE06 single point with band energies (20 atoms, 24 k-points, bands at 3 k-points): 5.4 min on 16 vCPUs (AMD EPYC).", "Our DFT code, r²SCAN single point with band energies (20 atoms, 54 k-points, bands at 4 k-points): 7 s on 16 vCPUs (AMD EPYC).", "Our DFT code, r²SCAN DFPT Γ-point phonons, permittivity and Born charges with their ground state (20 atoms, 36 k-points, further k-points of its own for the field's response): 91 s on 16 vCPUs (AMD EPYC).", "pydefect, finite-size charge corrections, 59 runs: 2 to 7 s each on 4 vCPUs, summing to 3.7 min.", "Its runs, timed or not, include those on the perfect crystal, and the semilocal search for the defect's structures."]}}